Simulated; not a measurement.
{"series": "Reduction of Mo(V) with 2 × L, at a net charge of 0, to Mo(IV), with a proton for each electron", "what_changes": "the ligand L", "about": "These values are gathered from the members' own records, and the series may have further members that aren't given here. A pair of members is compared in the methods that have both. The methods disagree on it if two put it in opposite orders, each by more than any stated margin, and it's otherwise too close to tell if one is within that margin. Signs are counted likewise. A percentage is null where the mean size is within the margin. Agreement between methods doesn't show that they're right.", "quantities": [{"quantity": "standard potential against the hydrogen electrode, in V, with 12 outer waters", "methods_and_checks": ["Single points in def2-TZVPD and SMD water, with any CCSD(T) in a local approximation (DLPNO) and near its basis limit, on B3LYP-D4's structures and vibrations of the lowest forms that a learned potential proposed, at 25 °C. Any CCSD(T) has ωB97M-V's outer waters. All methods share their arrangements, which scatter by about 6 kJ/mol a solute, so small differences between members may be chance. Against 76 potentials that were measured, or follow from measured constants, ωB97M-V's values with 12 outer waters were 0.20 V off on average (34% of their mean size), with a mean error of +0.12. The other methods' average misses were: PBE0-D3(BJ) 0.19, r²SCAN-D4 0.31, CCSD(T) 0.08 (on 12). Between like-charged cases that differ only in the ion or the ligand, the 104 changes were off by 35% of their measured mean size, and 96% of the 83 of 0.2 V or more had the right sign. Within one oxidation state, the 46 changes were off by 14% of their measured mean size, and 100% of the 35 of 0.2 V or more had the right sign. The check of ωB97M-V, whose marks were 0.3 V, 50% and 85%, was passed."], "members": [{"member": "chloride", "note": "[MoOCl₂(OH)(H₂O)₂] + H⁺ + e⁻ ⇌ [MoOCl₂(H₂O)₃].", "ωB97M-V": 0.23, "PBE0-D3(BJ)": -0.07, "r²SCAN-D4": -0.47}, {"member": "fluoride", "note": "[MoOF₂(OH)(H₂O)₂] + H⁺ + e⁻ ⇌ [MoF₂(OH)₂(H₂O)₂]. Its record lists a doubt.", "ωB97M-V": -0.18, "PBE0-D3(BJ)": -0.29, "r²SCAN-D4": -0.57}], "agreement": {"margin": 0.05, "all methods": {"on_each_member's_sign": {"agree": 1, "disagree": 1}, "on_each_pair's_order": {"agree": 1, "disagree": 0}}, "PBE0-D3(BJ) against ωB97M-V": {"on_each_member's_sign": {"agree": 1, "disagree": 1}, "on_each_pair's_order": {"agree": 1, "disagree": 0}, "mean_difference": -0.205, "mean_absolute_difference_as_percent_of_the_mean_size": 100.0, "mean_absolute_difference_in_changes_between_members_as_percent_of_their_mean_size": 46.3}, "r²SCAN-D4 against ωB97M-V": {"on_each_member's_sign": {"agree": 1, "disagree": 1}, "on_each_pair's_order": {"agree": 1, "disagree": 0}, "mean_difference": -0.545, "mean_absolute_difference_as_percent_of_the_mean_size": 265.9, "mean_absolute_difference_in_changes_between_members_as_percent_of_their_mean_size": 75.6}}}, {"quantity": "standard potential against the hydrogen electrode, in V, with no outer waters", "methods_and_checks": ["Single points in def2-TZVPD and SMD water, with any CCSD(T) in a local approximation (DLPNO) and near its basis limit, on B3LYP-D4's structures and vibrations of the lowest forms that a learned potential proposed, at 25 °C. Each species' form was chosen by ωB97M-V, allowing for outer waters, and so needn't be its lowest without them, or in another method. Against 76 potentials that were measured, or follow from measured constants, ωB97M-V's values with no outer waters were 0.47 V off on average (83% of their mean size), with a mean error of +0.43. The other methods' average misses were: PBE0-D3(BJ) 0.36, r²SCAN-D4 0.27, LC-ωPBE-D3(BJ) 0.44, CCSD(T) 0.29 (on 12). Between like-charged cases that differ only in the ion or the ligand, the 104 changes were off by 29% of their measured mean size, and 99% of the 83 of 0.2 V or more had the right sign. Within one oxidation state, the 46 changes were off by 18% of their measured mean size, and 100% of the 35 of 0.2 V or more had the right sign. The check of ωB97M-V, whose marks were 0.3 V, 50% and 85%, was missed."], "members": [{"member": "chloride", "note": "[MoOCl₂(OH)(H₂O)₂] + H⁺ + e⁻ ⇌ [MoOCl₂(H₂O)₃].", "ωB97M-V": 0.09, "PBE0-D3(BJ)": -0.22, "r²SCAN-D4": -0.63, "LC-ωPBE-D3(BJ)": -0.05}, {"member": "fluoride", "note": "[MoOF₂(OH)(H₂O)₂] + H⁺ + e⁻ ⇌ [MoF₂(OH)₂(H₂O)₂]. Its record lists a doubt.", "ωB97M-V": -0.13, "PBE0-D3(BJ)": -0.21, "r²SCAN-D4": -0.48, "LC-ωPBE-D3(BJ)": -0.07}], "agreement": {"margin": 0.05, "all methods": {"on_each_member's_sign": {"agree": 1, "disagree": 1}, "on_each_pair's_order": {"agree": 0, "disagree": 1}}, "PBE0-D3(BJ) against ωB97M-V": {"on_each_member's_sign": {"agree": 1, "disagree": 1}, "on_each_pair's_order": {"agree": 0, "disagree": 0, "too_close_to_tell": 1}, "mean_difference": -0.195, "mean_absolute_difference_as_percent_of_the_mean_size": 177.3, "mean_absolute_difference_in_changes_between_members_as_percent_of_their_mean_size": 104.5}, "r²SCAN-D4 against ωB97M-V": {"on_each_member's_sign": {"agree": 1, "disagree": 1}, "on_each_pair's_order": {"agree": 0, "disagree": 1}, "mean_difference": -0.535, "mean_absolute_difference_as_percent_of_the_mean_size": 486.4, "mean_absolute_difference_in_changes_between_members_as_percent_of_their_mean_size": 168.2}, "LC-ωPBE-D3(BJ) against ωB97M-V": {"on_each_member's_sign": {"agree": 1, "disagree": 0, "too_close_to_tell": 1}, "on_each_pair's_order": {"agree": 0, "disagree": 0, "too_close_to_tell": 1}, "mean_difference": -0.04, "mean_absolute_difference_as_percent_of_the_mean_size": 90.9, "mean_absolute_difference_in_changes_between_members_as_percent_of_their_mean_size": 90.9}}}]}